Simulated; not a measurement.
{"property": "core-level binding energies and their shifts (XPS)", "surface": "bare C54-TiSi₂(001)", "species": "Sn(NMe2)4 (tetrakis(dimethylamido)tin), adsorbed whole. 2 of its N are each bonded to 1 Ti of the surface; its Sn is bonded to 2 Si of the surface.", "structure_from": "r²SCAN+rVV10 in our DFT code relaxed it, after a search with a learned potential. It's the lowest structure found in which the adsorbate stays whole, but the search also met a lower product of a reaction. In that functional it lies at -3.55 eV from the clean slab and the free adsorbate.", "series": ["Core levels after adsorption of the compounds M(NMe2)4 on bare C54-TiSi₂(001), changing the central atom M", "Core levels after adsorption of Sn(NMe2)4 on bare silicides and aluminides, changing the compound"], "slab": "The slab was cut from the bulk crystal, with 4 atomic layers. The lowest 2 are held at the bulk's places. Here its cell has 32 Ti, 64 Si, Sn, 8 C, 4 N and 24 H in all, on 1.57 nm², which makes 0.64 of the added species per nm². This four-layer slab takes a slight (2×1) distortion, which is calculated and not a measured one. The clean face is metastable, as a rearranged form of a slab of 96 atoms lies about 1.1 eV lower in r²SCAN+rVV10.", "definition": "A binding energy is the energy that takes one electron out of that atom's core shell, with the other electrons relaxed and the nuclei held, as in the main line of an X-ray photoelectron spectrum (XPS). It counts from the Fermi level. For a shift from a gas, the clean face's work function is added. A shift is this line less the other, so that a positive one is a higher binding energy. Its initial-state part is the change in the depth of the shell's Kohn–Sham level without a hole, and its final-state part is the rest, which is negative where the hole is better screened. Satellites, multiplets and vibrations are left out.", "method": "Plane-wave PAW DFT in VASP 6.6.1, in r²SCAN, RPBE and PBEsol, all on that one structure, with a cutoff of 450 eV, real-space projectors, Gaussian smearing of 0.15 eV, a Γ-centred 3×3 mesh, and the Coulomb kernel cut off across the vacuum. The PAW files are Ti_sv, Si_GW, Sn_d, C, N_GW and H. Each energy is the difference of two self-consistent total energies, with and without the hole (ΔSCF). The hole is spherical and has no spin, and the rest of the core is frozen. The runs have no spin. The electron goes to the Fermi level. Our own classical correction, for a charge and its mirror image with the calculated dipole, takes out the repulsion of the hole's periodic images. Charges are Bader's, from critic2, and count the hole's own. They're only a rough guide to a shift, since a hole makes its atom's basin swell, and the border between two atoms of one element moves easily. So a species' gain of Bader electrons overstates what the hole draws from the slab, most of all where its atom is bonded to the surface. A bond here is a distance within about 0.4 Å of the sum of two covalent radii.", "scale": "The calculation gives only differences, so each functional is made to match one measured line of each element, which no shift depends on: Sn 3d5/2 at 484.9 eV from the Fermi level in white tin (as given by the X-Ray Data Booklet); N 1s at 405.52 eV in NH3 gas (as given by Jana and Herbert, 2023); C 1s at 290.84 eV in CH4 gas (as given by Wang and Chong, 2025); Ti 2p3/2 at 453.8 eV from the Fermi level in titanium (as given by the X-Ray Data Booklet); Si 2p3/2 at 107.1 eV in SiH4 gas (our estimate from the 107.3 eV that Ozaki et al., 2016 give for Si 2p, which we take for the doublet's centre).", "known_errors": "Our lab check was on faces of metals, clean and with atoms or small molecules. r²SCAN missed 19 measured shifts of the substrate's own top atoms by 0.07 eV on average, or 20% of their mean size (RPBE by 0.06 eV and PBEsol by 0.06 eV), and by 0.1 at most, and had the right sign in 15 of the 15 of 0.2 eV or more. It missed 34 binding energies by 0.20 eV on average, or 0.05% (RPBE by 0.26 eV and PBEsol by 0.27 eV), and by 0.7 at most. In a change of those from one species or surface to another it missed by 0.29 eV, or 23% of the changes' mean size. That met our own marks. It had no case like this one, with such a species on this sort of substrate, so these values' errors may be larger. The scale of Sn and Ti is set in a metallic crystal, and carries over to other materials less well. On such scales r²SCAN's binding energies of gases were off from measurements by -0.1 to +0.1 eV for Sn, -1.2 to -0.3 eV for Ti, -1.1 to -0.3 eV for Cr, +0.3 to +0.4 eV for Fe and +0.2 to +0.9 eV for Co (at most 0.3%), and no other element was tested. A distance between such a line and another element's has that error too, and shifts between like compounds should be surer. On the molecules by which we chose the PAW files, r²SCAN's shifts differed on average from those of all-electron PySCF, whose whole core relaxes, by 0.03 eV for Sn (1%; 5 molecules; 0.17 eV in the final-state part alone), 0.04 eV for N (1%; 8 molecules; 0.02 eV in the final-state part alone), 0.05 eV for C (1%; 10 molecules; 0.03 eV in the final-state part alone), 0.09 eV for Ti (3%; 3 molecules; 0.10 eV in the final-state part alone) and 0.18 eV for Si (7%; 6 molecules; 0.11 eV in the final-state part alone). In tests on Al, Cu or Ru, a line moved by 0.02 eV on average and 0.07 at most with the holes twice as far apart, at the same coverage (6 holes, in PBEsol); by 0.01 eV on average and 0.02 at most with a finer k-mesh (6 holes, in PBEsol); by 0.04 eV on average and 0.14 at most with a cutoff of 600 eV and exact projectors (6 holes, in r²SCAN). At the top of a tall species the holes' distance moved one by 0.11 eV. No thicker slab of a metal was tested. No shift of a surface species from a free molecule was checked against measurements, and such a one also has the error of the face's vacuum level. The lines are for this coverage, and include the field of the species in the other cells. In three PBEsol tests outside metals, a quarter of the coverage moved a line by 0.14 to 0.37 eV, or 14 to 27% of the species' change to the vacuum level. A line also depends on its structure: bonds 0.02 Å shorter moved one molecule's Hf 4f by 0.22 eV.", "doubts_on_the_structure": ["It counts as whole, but has 2 Sn–N bonds stretched by over 18%, and so has gone part of the way to a reaction."], "substrate": {"about": "Its own lines are of a hole in a supercell of 108 atoms of the bulk crystal, at the slab's calculated lattice. The scales' crystals have lattices of their own, so even a pure metal's line can differ a little from the one that sets its scale.", "binding_energy_eV": {"Ti 2p3/2": {"r²SCAN": 453.35, "RPBE": 453.39, "PBEsol": 453.36}, "Si 2p3/2": {"r²SCAN": 98.97, "RPBE": 99.08, "PBEsol": 99.16}}, "clean_face's_work_function_eV": {"r²SCAN": 3.76, "RPBE": 3.66, "PBEsol": 3.84}, "work_function_with_the_species_in_r²SCAN_eV": 3.56}, "lines": [{"line": "Sn 3d5/2", "atom": "Sn1", "which_is": "Sn in Sn(NMe2)4, bonded to 2 N, and to 2 Si of the surface", "atoms_like_it_with_itself": 1, "bond_lengths_ang": {"N": [2.08, 2.08], "surface Si": [2.79, 2.79]}, "height_over_the_clean_face's_outermost_heavy_atom_ang": 2.3, "binding_energy_eV": {"r²SCAN": 485.8, "RPBE": 485.69, "PBEsol": 485.64}, "shifts": [{"from": "free Sn(NMe2)4's Sn bonded to 4 N", "eV": {"r²SCAN": -1.92, "RPBE": -1.97, "PBEsol": -1.84}, "initial-state_part_in_r²SCAN_eV": 0.52, "final-state_part_in_r²SCAN_eV": -2.44}], "in_r²SCAN": {"bader_charge_without_and_with_the_hole_e": [1.57, 1.5], "species'_gain_of_bader_electrons_with_the_hole": 0.98, "correction_for_the_hole's_images_already_included_eV": -0.01}}, {"line": "N 1s", "atom": "N2", "which_is": "N in Sn(NMe2)4, bonded to 2 C, and to Ti of the surface", "atoms_like_it_with_itself": 2, "bond_lengths_ang": {"C": [1.46, 1.47], "surface Ti": [2.06]}, "height_over_the_clean_face's_outermost_heavy_atom_ang": 2.2, "binding_energy_eV": {"r²SCAN": 397.99, "RPBE": 397.97, "PBEsol": 398.14}, "shifts": [{"from": "free Sn(NMe2)4's N bonded to 2 C and Sn", "eV": {"r²SCAN": -1.63, "RPBE": -1.68, "PBEsol": -1.56}, "initial-state_part_in_r²SCAN_eV": 0.71, "final-state_part_in_r²SCAN_eV": -2.34}], "in_r²SCAN": {"bader_charge_without_and_with_the_hole_e": [-1.29, -1.22], "species'_gain_of_bader_electrons_with_the_hole": 0.62, "correction_for_the_hole's_images_already_included_eV": -0.01}}, {"line": "C 1s", "atom": "C3", "which_is": "C in Sn(NMe2)4, bonded to 3 H and N", "atoms_like_it_with_itself": 4, "bond_lengths_ang": {"H": [1.09, 1.1, 1.1], "N": [1.47]}, "height_over_the_clean_face's_outermost_heavy_atom_ang": 3.0, "binding_energy_eV": {"r²SCAN": 285.44, "RPBE": 285.4, "PBEsol": 285.38}, "shifts": [{"from": "free Sn(NMe2)4's C bonded to 3 H and N", "eV": {"r²SCAN": -1.77, "RPBE": -1.83, "PBEsol": -1.72}, "initial-state_part_in_r²SCAN_eV": 0.26, "final-state_part_in_r²SCAN_eV": -2.03}], "in_r²SCAN": {"bader_charge_without_and_with_the_hole_e": [0.32, -0.8], "species'_gain_of_bader_electrons_with_the_hole": 0.5, "range_of_the_like_atoms'_initial-state_shifts_from_this_one_eV": [0.0, 0.08], "correction_for_the_hole's_images_already_included_eV": -0.03}}, {"line": "N 1s", "atom": "N4", "which_is": "N in Sn(NMe2)4, bonded to 2 C and Sn", "atoms_like_it_with_itself": 2, "bond_lengths_ang": {"C": [1.44, 1.45], "Sn": [2.08]}, "height_over_the_clean_face's_outermost_heavy_atom_ang": 3.7, "binding_energy_eV": {"r²SCAN": 397.81, "RPBE": 397.8, "PBEsol": 397.97}, "shifts": [{"from": "free Sn(NMe2)4's N bonded to 2 C and Sn", "eV": {"r²SCAN": -1.8, "RPBE": -1.86, "PBEsol": -1.73}, "initial-state_part_in_r²SCAN_eV": -0.02, "final-state_part_in_r²SCAN_eV": -1.78}], "in_r²SCAN": {"bader_charge_without_and_with_the_hole_e": [-1.29, -1.19], "species'_gain_of_bader_electrons_with_the_hole": 0.63, "correction_for_the_hole's_images_already_included_eV": -0.06}}, {"line": "C 1s", "atom": "C5", "which_is": "C in Sn(NMe2)4, bonded to 3 H and N", "atoms_like_it_with_itself": 4, "bond_lengths_ang": {"H": [1.09, 1.1, 1.1], "N": [1.45]}, "height_over_the_clean_face's_outermost_heavy_atom_ang": 5.0, "doubt": "With a hole in every cell the work function is under 2 eV, so the species probably draws too many electrons. In one such test, putting the holes twice as far apart cut those by 30%, and the line by 0.11 eV. The hole draws much of an electron from the slab, although it lies over 4 Å above the surface. That state may be weak in a spectrum, whose main line would then lie higher.", "binding_energy_eV": {"r²SCAN": 285.82, "RPBE": 285.81, "PBEsol": 285.8}, "shifts": [{"from": "free Sn(NMe2)4's C bonded to 3 H and N", "eV": {"r²SCAN": -1.38, "RPBE": -1.42, "PBEsol": -1.3}, "initial-state_part_in_r²SCAN_eV": 0.12, "final-state_part_in_r²SCAN_eV": -1.5}], "in_r²SCAN": {"bader_charge_without_and_with_the_hole_e": [0.45, -0.72], "species'_gain_of_bader_electrons_with_the_hole": 0.56, "range_of_the_like_atoms'_initial-state_shifts_from_this_one_eV": [0.0, 0.06], "correction_for_the_hole's_images_already_included_eV": -0.16}}, {"line": "Ti 2p3/2", "atom": "Ti6", "which_is": "surface Ti bonded to 8 Si, and to N of the species", "atoms_like_it_with_itself": 2, "bond_lengths_ang": {"Si": "2.63 to 2.96", "species N": [2.06]}, "height_over_the_clean_face's_outermost_heavy_atom_ang": 0.1, "binding_energy_eV": {"r²SCAN": 454.28, "RPBE": 454.23, "PBEsol": 454.2}, "shifts": [{"from": "the substrate's own line", "eV": {"r²SCAN": 0.92, "RPBE": 0.84, "PBEsol": 0.84}, "initial-state_part_in_r²SCAN_eV": 1.24, "final-state_part_in_r²SCAN_eV": -0.32}], "in_r²SCAN": {"bader_charge_without_and_with_the_hole_e": [1.42, 1.01], "correction_for_the_hole's_images_already_included_eV": 0.0}}, {"line": "Si 2p3/2", "atom": "Si7", "which_is": "surface Si bonded to 4 Ti and 2 Si, and to Sn of the species", "atoms_like_it_with_itself": 1, "bond_lengths_ang": {"Ti": [2.55, 2.67, 2.82, 2.94], "Si": [2.6, 2.62], "species Sn": [2.79]}, "height_over_the_clean_face's_outermost_heavy_atom_ang": 0.0, "binding_energy_eV": {"r²SCAN": 99.11, "RPBE": 99.22, "PBEsol": 99.34}, "shifts": [{"from": "the substrate's own line", "eV": {"r²SCAN": 0.14, "RPBE": 0.14, "PBEsol": 0.18}, "initial-state_part_in_r²SCAN_eV": 0.33, "final-state_part_in_r²SCAN_eV": -0.19}], "in_r²SCAN": {"bader_charge_without_and_with_the_hole_e": [-0.61, -1.09], "correction_for_the_hole's_images_already_included_eV": 0.0}}, {"line": "Si 2p3/2", "atom": "Si8", "which_is": "surface Si bonded to 4 Ti and 3 Si, and to Sn of the species", "atoms_like_it_with_itself": 1, "bond_lengths_ang": {"Ti": [2.55, 2.67, 2.82, 2.94], "Si": [2.6, 2.62, 2.62], "species Sn": [2.79]}, "height_over_the_clean_face's_outermost_heavy_atom_ang": 0.0, "binding_energy_eV": {"r²SCAN": 99.11, "RPBE": 99.21, "PBEsol": 99.34}, "shifts": [{"from": "the substrate's own line", "eV": {"r²SCAN": 0.14, "RPBE": 0.14, "PBEsol": 0.18}, "initial-state_part_in_r²SCAN_eV": 0.33, "final-state_part_in_r²SCAN_eV": -0.19}], "in_r²SCAN": {"bader_charge_without_and_with_the_hole_e": [-0.61, -1.09], "correction_for_the_hole's_images_already_included_eV": 0.0}}], "agreement_of_the_functionals": {"shifts_whose_sign_they_agree_on": 8, "shifts_whose_sign_they_disagree_on": 0, "their_mean_span": "0.10 eV, or 8% of the shifts' mean size"}, "clean_face's_top_atoms'_binding_energies_in_r²SCAN_eV": ["Si bonded to 2 Si and 4 Ti, 0.1 Å deep: 99.04", "Ti bonded to 8 Si, 0.1 Å deep: 453.74", "Ti bonded to 10 Si, 2.2 Å deep: 453.35", "Ti bonded to 10 Si, 2.1 Å deep: 453.68", "Si bonded to 2 Si and 5 Ti, 2.2 Å deep: 99.11"], "structure": {"about": "In Å, with z along the outward normal. The atoms with lines are numbered, and the rest of the species and the slab's nearest atoms follow.", "cell_ang": [[12.547, 0.0, 0.0], [-1.763, 12.492, 0.0], [0.0, 0.0, 23.0]], "atoms": ["Sn1 0.00 0.00 0.00", "N2 -0.60 -2.43 -0.12", "C3 -0.37 3.20 0.65", "N4 1.50 -0.34 1.40", "C5 -1.53 -0.34 2.67", "Ti6 0.43 2.35 -2.18", "Si7 -1.57 0.36 -2.28", "Si8 1.57 -0.36 -2.28", "N 0.60 2.43 -0.12", "C 1.92 2.65 0.47", "H -0.10 4.27 0.64", "H -0.40 2.86 1.70", "H -1.37 3.10 0.24", "H 2.63 1.88 0.16", "H 1.86 2.63 1.57", "H 2.32 3.63 0.18", "C -1.91 -2.65 0.48", "C 0.38 -3.20 0.66", "H -2.63 -1.88 0.17", "H -1.85 -2.63 1.57", "H -2.31 -3.63 0.18", "H 0.11 -4.26 0.64", "H 1.38 -3.10 0.24", "H 0.40 -2.86 1.70", "C -2.77 0.94 1.09", "N -1.49 0.35 1.40", "H -3.59 0.19 1.11", "H -3.04 1.72 1.82", "H -2.76 1.41 0.11", "H -1.56 0.38 3.51", "H -0.66 -0.98 2.81", "H -2.43 -0.96 2.77", "C 2.77 -0.93 1.09", "C 1.54 0.34 2.67", "H 2.77 -1.40 0.10", "H 3.04 -1.72 1.82", "H 3.59 -0.19 1.10", "H 0.67 0.98 2.81", "H 2.44 0.97 2.77", "H 1.56 -0.38 3.51", "Ti -0.42 -2.35 -2.18", "Ti 1.78 -1.56 -4.52", "Ti -1.78 1.56 -4.52", "Si 2.40 -2.83 -2.42", "Si -2.39 2.83 -2.42", "Si -0.93 -1.02 -4.41", "Si 0.94 1.02 -4.41", "Si 3.27 1.62 -2.44", "Si -3.27 -1.63 -2.44", "Si -0.34 4.85 -2.41", "Si -0.01 3.61 -4.49", "Ti -4.21 0.78 -2.42", "Ti 4.21 -0.78 -2.42", "Si -2.21 -4.69 -2.43", "Si 2.21 4.69 -2.43", "Si 0.34 -4.86 -2.41", "Si 3.57 0.50 -4.55", "Si -3.56 -0.51 -4.54", "Ti 2.70 3.13 -4.44"]}, "run_times": ["the ground state of a slab in VASP, in PBEsol and then RPBE and then r²SCAN (133 atoms): 2,892 s on 16 vCPUs (AMD EPYC).", "a core hole of a slab in VASP, in PBEsol and then RPBE and then r²SCAN, 8 runs (133 atoms): 3,127 to 5,218 s each on 16 vCPUs (AMD EPYC)."]}